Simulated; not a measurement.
{"formula": "TiRhPd", "space_group": "P6_3/mmc", "property": "electric field gradients and quadrupole couplings", "method": {"name": "r²SCAN", "program": "our DFT code", "known_error": "In our tests on 74 crystals, 83 quadrupole couplings of various elements lay typically 10% from the measured ones, and within 25% four times in five, though small ones can be far off."}, "notes": ["The gradients are for atoms at rest. Vzz is the tensor's principal value of largest size. A coupling is the size of eQVzz/h, for the isotope's tabulated quadrupole moment Q (Stone, IAEA, INDC(NDS)-0833, 2021).", "The gradient at Pd is what is left of large parts that cancel. In our repeats of gradients over 0.3 × 10²¹ V/m² that passed our other checks, our DFT code's and VASP's sizes differed by over a quarter at 3 of 36 sites of Pd and 12 of 55 of Pt."], "caution": "Some of these results are doubtful; see the notes after them.", "structure": {"cell": {"a": 4.359, "c": 5.356}, "sites": [["Ti", "2c", "1/3", "2/3", 0.25], ["Rh", "2d", "1/3", "2/3", 0.75], ["Pd", "2a", 0, 0, 0]], "relaxed_in": "r²SCAN", "starting_structure": "a calculated one from the Alexandria database"}, "values": {"sites": {"Ti": {"Vzz_1e21_V_per_m2": 2.89, "asymmetry": 0.0, "Vzz_axis": "along c (towards a neighbouring Rh)", "isotope": "49Ti", "quadrupole_coupling_size_MHz": 17.3, "highest_NQR_line_MHz": 3.7}, "Rh": {"Vzz_1e21_V_per_m2": 7.39, "asymmetry": 0.0}, "Pd": {"Vzz_1e21_V_per_m2": -2.67, "asymmetry": 0.0, "isotope": "105Pd", "quadrupole_coupling_size_MHz": 42.7, "highest_NQR_line_MHz": 12.8}}}, "ground_state": {"method": "r²SCAN", "program": "our DFT code", "energy_above_hull_meV_per_atom": 79, "magnetic_order": "none"}, "notes_on_the_results": {"notes": ["At Rh and Pd, a coarser mesh of k-points may change the gradient by up to a quarter, or by 0.04 × 10²¹ V/m² where it is small."]}, "run_times": {"this_property": ["Our DFT code, r²SCAN single point with electric field gradients, 2 runs (6 atoms): 17 s (2,700 k-points) and 26 s (5,415 k-points) on 4 vCPUs (AMD EPYC)."]}}